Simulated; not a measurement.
{"title": "A matched pair for the selective deposition of Si: SiH₃Cl, with no inhibitor, on bare Ge and on SiO₂", "precursor": "SiH₃Cl [chlorosilane]", "series": ["Selective deposition: SiH₃Cl [chlorosilane], with no inhibitor, on two surfaces. The first is each member in turn, and the second is amorphous SiO₂ with 4.1 OH per nm²", "Selective deposition: each precursor, with no inhibitor, on two surfaces. The first is bare Ge(100), with buckled dimers (p(2×2)), and the second is amorphous SiO₂ with 4.1 OH per nm²"], "method": "Plane-wave PAW DFT, on periodic slabs. Learned potentials quenched any glass and proposed the poses and paths, and r²SCAN+rVV10 refined the lowest, so it gives the structures, bond lengths and charges. The other functionals' energies are single points on those structures, with hybrids only where the slab has a gap. A lower pose or path may exist, and only a few sorts of first reaction were searched.", "known_errors": "Such calculations failed our test of whether they predict a measured selectivity. A kinetic rule, which we fixed beforehand, turned their energies into a call of growth on one surface, on the other, or with no selectivity. It was right for 22 of 50 published cases (44%), where always saying “no selectivity” is right for 25. Of the 25 selective cases it got 6 and had 3 backwards, and it called 9 of the other 25 selective. Where all the functionals agreed it was right for 19 of 38. On 24 further cases it got 11, as does that same guess. This tests the slabs, the energies and that rule together, and says nothing of any one energy's accuracy. The simpler comparisons of rates that are given here weren't tested themselves, and neither they nor the methods' agreement should be read as a forecast of whether or where a film grows. Each surface is one small, ideal patch, which is taken to stay as it is. A rate is that of the most reactive site that was found, however scarce, so a face with few such sites can seem as reactive as one with many. Steps, grain boundaries, dirt, later reactions, the precursor's decomposition in the gas and the growth of nuclei are left out, so a ratio of first steps' rates isn't a film's selectivity. This method's transition states missed our check against measurements: r²SCAN+rVV10 put 18 of 19, mostly of small molecules on silicon and metals, lower against the gas than experiments do, and was off by 0.38 eV on average (76% of their mean size, or 3.7 decades in a rate at 250 °C), and rev-vdW-DF2 by 0.30 eV (59%). A second check judged r²SCAN+rVV10's mean errors by pass marks that we fixed beforehand. Its measurements are mostly of small molecules, and its desorptions mostly of weakly bound ones, near 200 K. The 55 free-energy barriers to desorption from metals were 22% off, mostly too high, which passes, but is no better than guessing one value for all (rev-vdW-DF2 was 30% off, mostly too low, and misses). Without Au and Ag r²SCAN+rVV10's error is 32%, which would miss. The 31 on bare oxides and graphite were 18% off, which passes (rev-vdW-DF2 was 29% off, and misses). The 20 prefactors of desorption were 1.5 decades off, mostly too high, which only just passes, but is no better than guessing one value for all. The 16 free-energy barriers to a first reaction on metals were 26% off, mostly too low, which misses (rev-vdW-DF2 was 26% off, mostly too low, and misses). The 14 free-energy barriers to a layer's decomposition on metals were 51% off, mostly too high, which misses, and is no better than guessing one value for all (rev-vdW-DF2 was 50% off, and misses). The worst was four times too high, in a perfect layer that left its fragments no free site, and 3 more layers gave no value. The 10 chances that a precursor reacts at a collision were 4.2 decades off, too high in 8, which misses, and is no better than guessing one value for all (rev-vdW-DF2 was 4.0 decades off, too high in 8, and misses). About half of those references are our estimates from the dose that saturates a face, whereas the calculation is for its best site. The 12 chances that H₂ or CH₄ reacts at a collision with a metal were 1.6 decades off, too high in 12, which passes (rev-vdW-DF2 was 1.0 decades off, too high in 10, and passes). The 43 full layers' densities were 27% off, which misses. On metals the outcome was right for 42 of 43 molecules that react on heating, and 18 of 27 that leave whole, which misses. Another 5 of its slowest cases hadn't ended. No rate was checked for a precursor of Mo, Ru or Hf, on a native oxide, or for any precursor on a layer. The SiO₂ slab isn't in its lowest form. The values here count from the slab as it was prepared, unless they say otherwise.", "definitions": "Energies are electronic ones, in eV, with no zero-point term. A binding energy, a top and a reaction energy count from the surface and the molecule apart, and are negative where they lie lower. A reaction's top is its highest saddle, or what stands in for one, and its products may lie higher still. Its barrier is that top above the whole molecule's bound state, as it's given. No barrier was searched between that state and the gas or a path's start, so the desorption barrier is taken as the binding's size. A reaction's values are those of the site where its path was followed, and its product may lie lower at another. A table of the fastest reaction's rates takes each method's own fastest at each temperature. A star marks what is bound to the surface, and ·H a molecule or ligand that has taken up a hydrogen.", "rates": {"about": "Rates are by transition-state theory, from each named method's energies on r²SCAN+rVV10's structures, with a value for each temperature. The spread is the range of the methods' logarithms. rev-vdW-DF2 and optB88-vdW are close kin, so their agreement shows little. Gases are ideal, with their translation, rigid rotation, symmetry number and spin. Calculated vibrations are r²SCAN+rVV10's harmonic ones, of the whole molecule and of the surface's light atoms that it engages. A small imaginary one counts as real, and any under 50 cm⁻¹ is raised to that. Estimated vibrations come from a rule of ours, which turns a gas's rigid motions into soft vibrations and is fitted to calculated ones, so their prefactors are only typical ones. On 919 calculated states, most of them outside that fit, it misses the free energy's thermal part by 12% on average (about 13-fold in a rate at 280 °C), and by far more with bulky ligands, so it's shifted to match a like calculated state where there is one. Every site is taken to cover 0.2 nm², to match the calculated one, to ignore its neighbours and to trap each molecule that strikes it while it's empty. Desorption follows from that by detailed balance. “At once” marks a constant over kT/h, about 10¹³ s⁻¹, where this theory fails and no spread is given. A reaction's rate is how fast an unreacted site is converted for good, if that were its only reaction. A product can fall back until its by-product leaves, or until a further step uses it up, which is assumed to take a second. Only the time that a site spends unreacted is counted, so a rate can exceed that step's. The rate includes the wait for a molecule, so it can't exceed the collisions, and methods that all reach that limit may still differ on the barrier. Tunnelling, other conformers and a weakly bound molecule's free gliding are left out, so the spread isn't the whole error. These are single steps on an ideal face, and not rates of growth.", "celsius": [400, 500, 600], "pressures_Pa": {"precursor": 10}}, "surfaces": {"bare Ge": {"is": "bare Ge(100), with buckled dimers (p(2×2))", "note": "The p(2×2) buckling stands in for the real face's closely related c(4×2).", "slab's_band_edges_from_the_vacuum_eV": {"r²SCAN+rVV10": {"highest_filled": -5.0, "lowest_empty": -4.58}, "HSE06-D3(BJ)": {"highest_filled": -5.1, "lowest_empty": -4.34}}}, "SiO₂": {"is": "amorphous SiO₂ with 4.1 OH per nm²", "note": "This is one patch of 1.5 nm² of one glass, whose sites differ from each other and from other patches'. It has strained small rings, and hollows about 5 Å deep.", "slab's_band_edges_from_the_vacuum_eV": {"r²SCAN+rVV10": {"highest_filled": -8.15, "lowest_empty": -1.93}, "HSE06-D3(BJ)": {"highest_filled": -9.09, "lowest_empty": -1.75}}}}, "precursor_on_the_clean_surfaces": {"bare Ge": {"cell": "1.28 nm², 72 atoms before the gas, 2×2 k-points and 510 eV", "doubts": ["Scissions were searched for within a row of dimers. One across the trough between two rows is given only if a pose fell that way, and its top might be lower, as one molecule's was by 0.25 eV."], "whole_molecule": {"held_by": "no bond or hydrogen bond, going by distances", "shortest_distances_Å": {"its Cl to the face's Ge": 2.86}, "binding_energy_eV": {"r²SCAN+rVV10": -0.45, "rev-vdW-DF2": -0.39, "optB88-vdW": -0.48, "HSE06-D3(BJ)": -0.57, "spread": "0.18 eV (40%)"}, "vibrations": "calculated", "desorption": {"log10_prefactor_per_second_at_500_C": 14.7, "log10_rate_constant_per_second": {"r²SCAN+rVV10": [12.5, 12.8, 13.0], "rev-vdW-DF2": [13.0, 13.2, "at once"], "optB88-vdW": [12.3, 12.6, 12.9], "HSE06-D3(BJ)": [11.6, 12.0, 12.3], "spread": [1.4, 1.2, null]}}}, "fastest_reaction_by_r²SCAN+rVV10_at_500_C": {"equation": "SiH₃Cl → SiH₃* + Cl* (one of its paths)", "doubts": ["Some of these results are doubtful; see the notes after them."], "sort": "a reaction in which its Si–Cl bond parts", "lengths_at_its_top_Å": {"Si–Cl, parting": 2.32, "Cl–Ge, forming": 2.44, "Si–Ge, forming": 2.73}, "barrier_eV": {"r²SCAN+rVV10": 0.42, "rev-vdW-DF2": 0.5, "optB88-vdW": 0.56, "HSE06-D3(BJ)": 0.49, "spread": "0.14 eV (33%)"}, "top_eV": {"r²SCAN+rVV10": -0.03, "rev-vdW-DF2": 0.11, "optB88-vdW": 0.08, "HSE06-D3(BJ)": -0.09, "spread": "0.20 eV"}, "reaction_energy_eV": {"r²SCAN+rVV10": -1.5, "rev-vdW-DF2": -1.21, "optB88-vdW": -1.27, "HSE06-D3(BJ)": -1.62, "spread": "0.41 eV (27%)"}, "vibrations": "calculated", "log10_prefactor_per_second_at_500_C": 11.8, "notes_on_the_results": {"doubts": ["By r²SCAN+rVV10 at 500 °C its product mostly falls back, so its rate rests on the assumed further step, and would be higher if that is quicker."]}}, "other_reactions": [{"equation": "SiH₃Cl → SiH₃* + Cl* (one of its paths)", "r²SCAN+rVV10": {"top_eV": -0.19}, "notes_on_the_results": {"doubts": ["At 500 °C its product mostly falls back."]}}]}, "SiO₂": {"cell": "1.45 nm², 101 atoms before the gas, 1×1 k-points and 540 eV", "whole_molecule": {"held_by": "no bond or hydrogen bond, going by distances", "shortest_distances_Å": {"its Si to the face's O": 3.05}, "bader_charge_of_the_bound_molecule_e": 0.01, "binding_energy_eV": {"r²SCAN+rVV10": -0.55, "rev-vdW-DF2": -0.52, "optB88-vdW": -0.67, "HSE06-D3(BJ)": -0.64, "ωB97M-V": -0.6, "spread": "0.15 eV (27%)"}, "vibrations": "calculated", "desorption": {"log10_prefactor_per_second_at_500_C": 14.8, "log10_rate_constant_per_second": {"r²SCAN+rVV10": [11.9, 12.3, 12.6], "rev-vdW-DF2": [12.1, 12.5, 12.7], "optB88-vdW": [11.0, 11.5, 11.8], "HSE06-D3(BJ)": [11.2, 11.7, 12.0], "ωB97M-V": [11.5, 12.0, 12.3], "spread": [1.1, 1.0, 0.9]}}}, "fastest_reaction_by_r²SCAN+rVV10_at_500_C": {"equation": "O–H* + SiH₃Cl → O–SiH₃* + HCl", "sort": "exchange of its Cl with the face's O–H", "lengths_at_its_top_Å": {"O–H, parting": 0.97, "Si–Cl, parting": 2.35, "H–Cl, forming": 2.31, "Si–O, forming": 1.98}, "barrier_eV": {"r²SCAN+rVV10": 0.95, "rev-vdW-DF2": 1.01, "optB88-vdW": 1.08, "HSE06-D3(BJ)": 1.09, "ωB97M-V": 1.04, "spread": "0.14 eV (15%)"}, "top_eV": {"r²SCAN+rVV10": 0.4, "rev-vdW-DF2": 0.49, "optB88-vdW": 0.41, "HSE06-D3(BJ)": 0.44, "ωB97M-V": 0.44, "spread": "0.09 eV (22%)"}, "reaction_energy_with_the_by_product_in_the_gas_eV": {"r²SCAN+rVV10": -0.09, "rev-vdW-DF2": -0.05, "optB88-vdW": -0.13, "HSE06-D3(BJ)": -0.1, "ωB97M-V": -0.13, "spread": "0.08 eV"}, "desorption_barrier_of_the_by_product_eV": {"r²SCAN+rVV10": 0.43, "rev-vdW-DF2": 0.39, "optB88-vdW": 0.43, "HSE06-D3(BJ)": 0.42, "ωB97M-V": 0.35, "spread": "0.08 eV (19%)"}, "vibrations": "calculated", "log10_prefactor_per_second_at_500_C": 11.3}, "other_reactions": [{"equation": "O–H* + SiH₃Cl → O–SiH₂Cl* + H₂", "r²SCAN+rVV10": {"top_eV": 0.61, "reaction_energy_with_the_by_product_in_the_gas_eV": -0.93, "the_same_with_the_product_settled_to_a_lower_form_which_the_rates_do_not_use_eV": -1.14}}]}}, "comparison": {"about": "These are calculated steps on ideal slabs, and no forecast of whether or where a film grows, even where the methods agree. A rule that we built on such steps called 22 of 50 published cases of selective deposition rightly (44%), where always saying “no selectivity” gets 25. What follows comes from the same states as the rates above. The precursor's uptake is how often an empty site gains it for at least a second. Where the bound molecule stays that long, every collision is assumed to count, less any that a calculated saddle before that state turns back. Otherwise it's the collisions times the chance of its likeliest reaction that leaves its central atom there. It has a range where a product can fall back or carry that atom off, or where the whole molecule, if it ignored its neighbours, would fill most sites but leaves within a second, as the further step that uses that state up takes a second or no time. Where r²SCAN+rVV10 has a by-product leave within that second, its calculated exit is the further step, and gives no range.", "log10_of_the_precursor's_uptake_on_bare Ge_over_that_on_SiO₂": {"r²SCAN+rVV10": ["3.2 to 4.7", "1.4 to 4.1", "0.0 to 3.7"], "rev-vdW-DF2": ["1.7 to 4.5", "0.1 to 3.9", "-1.2 to 3.5"], "optB88-vdW": ["1.5 to 4.2", "-0.1 to 3.7", "-1.4 to 3.3"], "HSE06-D3(BJ)": ["4.3 to 6.0", "2.4 to 5.2", "0.9 to 4.6"], "spread": [2.8, 2.5, 2.3]}, "at_500_C": "By r²SCAN+rVV10, on bare Ge the precursor is taken up by reacting (SiH₃Cl → SiH₃* + Cl* (one of its paths)), at about 10^-1 s⁻¹, or at about 10^1 s⁻¹ if the product of another path (SiH₃Cl → SiH₃* + Cl* (one of its paths)), which can fall back, is used up at once. On SiO₂ the precursor is taken up by reacting (O–H* + SiH₃Cl → O–SiH₃* + HCl), at about 10^-3 s⁻¹. Its calculated uptake is at least tenfold faster on bare Ge by r²SCAN+rVV10 and HSE06-D3(BJ), but left undecided between the two by rev-vdW-DF2 and optB88-vdW."}, "run_times": {"about": "Measured hours of all the calculations that this pair draws on, most of which other records share. A card is a GPU.", "programs": ["dft", "dft", "PET-MAD-S 1.6.0", "simple-dftd3 1.7"], "r²SCAN+rVV10": {"core_hours": 118.19}, "rev-vdW-DF2": {"core_hours": 11.15}, "optB88-vdW": {"core_hours": 9.09}, "HSE06-D3(BJ)": {"core_hours": 45.9}, "ωB97M-V": {"core_hours": 41.09, "card_hours": 0.01}, "searches, and other runs": {"core_hours": 71.1, "card_hours": 0.09}}}